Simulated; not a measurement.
{"formula": "Na2PaSb2Se6", "space_group": "C2/m", "property": "band gap", "method": {"name": "HSE06, without phonons or spin–orbit coupling", "program": "dft", "known_error": "We have no test on such magnets, and in our tests on four magnetic dioxides of actinides HSE06 missed the measured gap by 0.3 eV on average."}, "notes": ["Spin–orbit coupling, which is left out, splits a partly filled f shell, and may change this gap markedly.", "The remaining notes are on the crystal's structure and ground state.", "Few compounds of Pa have been made, so a missing competing phase is likelier than usual.", "A partly filled 5f shell has several states in r²SCAN, and a calculation can end in one that is up to 0.1 eV per atom above the lowest, with another gap and another ranking of the magnetic orders.", "r²SCAN puts the filled 5f levels of protactinium too high and the empty ones too low, so the real gap may be much wider than r²SCAN's.", "r²SCAN+rVV10 can choose the wrong magnetic order, or give one to a crystal that really has none."], "caution": "The crystal's structure or ground state is in some doubt; see the notes after the results.", "structure": {"cell": {"a": 7.174, "b": 12.437, "c": 7.304, "beta": 109.89}, "sites": [["Na", "4g", 0, 0.1682, 0], ["Pa", "2c", 0, 0, 0.5], ["Sb", "4h", 0, 0.3307, 0.5], ["Se", "4i", 0.2482, 0, 0.2668], ["Se", "8j", 0.2452, 0.168, 0.7323]], "relaxed_in": "r²SCAN+rVV10", "starting_structure": "a calculated one from the Alexandria database"}, "values": {"band_gap_eV": 1.62, "gap_type": "direct", "valence_top_at": "Γ", "conduction_bottom_at": "Γ", "least_direct_gap_eV": 1.62, "band_gap_with_spin_orbit_eV": null}, "ground_state": {"method": "r²SCAN+rVV10", "program": "dft", "energy_above_hull_meV_per_atom": 45, "band_gap_eV": 0.73, "band_gap_with_spin_orbit_eV": 0.52, "magnetic_order": "ferromagnetic", "kind_of_order_is_decided_in_this_method": false}, "notes_on_the_results": {"notes": ["Both edges belong to the majority spin.", "HSE06 with spin–orbit coupling isn't set up here for magnets. The change that the coupling makes in r²SCAN+rVV10 would leave a gap of 1.41 eV, but what it does to this partly filled shell there needn't hold in HSE06.", "The remaining notes are on the crystal's structure and ground state.", "The ground state's moments on protactinium are the spins alone, without the orbital moments that spin–orbit coupling brings. The real moments on protactinium, and their order, may be quite different, or they may vanish.", "The magnetic order is undecided, since the lowest states are too close to rank with confidence.", "The magnetic order is in doubt, since the runs that ranked the orders may have filled the orbitals differently."]}, "run_times": {"this_property": ["HSE06 single point with band energies, 2 runs (11 atoms, 3×3×3 k-mesh, bands at 8 k-points, spin-polarised): 4.2 to 11 min each on 16 vCPUs.", "PBEsol+U single point, 2 runs (11 atoms, 8 k-points, spin-polarised): 17 to 22 s each on 4 vCPUs (Intel Xeon).", "PBEsol+U search for the lowest filling of the orbitals (11 atoms, 8 k-points, spin-polarised, light settings): 22 s on 4 vCPUs (Intel Xeon).", "Together these used 4.0 vCPU-hours."]}}